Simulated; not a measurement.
{"formula": "Cs2HfF6", "space_group": "P-3m1", "property": "phonon spectrum", "method": {"name": "harmonic phonons by finite displacements in r²SCAN", "program": "The DFT code for the forces and phonopy 4.13 for the interpolation, with our own scripts for the force constants and sums", "known_error": "In our tests of r²SCAN on insulators without moments, the highest optical frequency at Γ, without any longitudinal shift, was typically 1.3% from the measured one (91 crystals) and the entropy at 298 K 1.2% (62), with nine in ten within about 6 and 4%, but one soft polar mode was 30% too low."}, "notes": ["The force constants are from frozen waves at 6 distinct wavevectors, on a superlattice that is at least 12 Å across.", "The LO–TO splitting is from Born charges and ε∞ found by perturbation theory with r²SCAN.", "The sums over the modes are given whether or not the crystal survives to each temperature, and leave out anharmonicity and thermal expansion.", "An instability between the calculated wavevectors could be missed, as could a weak one to a uniform strain.", "The Debye temperature is that of a Debye spectrum with the same mean frequency, and can lie far from the usual one, which rests on the sound waves.", "The dispersion's lines are in the reciprocal axes of the conventional cell, and run from Γ up to the wave that doubles the primitive cell. A point with * is interpolated, which is least sure for the lowest branches, and can make a real mode imaginary. At ζ = 0 the longitudinal modes have their shift for that direction.", "The values leave out spin–orbit coupling.", "The remaining notes are on the crystal's structure and ground state.", "The gap of a halide in r²SCAN is typically 25 to 35% too narrow, by our tests."], "caution": "The crystal's structure or ground state is in some doubt; see the notes after the results.", "structure": {"cell": {"a": 6.382, "c": 4.982}, "sites": [["Cs", "2d", "1/3", "2/3", 0.3033], ["Hf", "1a", 0, 0, 0], ["F", "6i", 0.1514, 0.8486, 0.7778]], "relaxed_in": "r²SCAN", "starting_structure": "a measured one from the Crystallography Open Database"}, "values": {"has_imaginary_modes": false, "highest_frequency_cm-1": 582, "optical_frequencies_at_gamma_cm-1": [57, 66, 67, 67, 72, 77, 77, 79, 79, 136, 136, 154, 162, 198, 198, 233, 233, 244, 463, 469, 469, 477, 477, 581], "frequencies_at_zone_boundary_cm-1": {"M": [37, 41, 48, 51, 52, 63, 73, 76, 84, 84, 84, 87, 134, 141, 157, 163, 203, 228, 232, 243, 247, 449, 470, 476, 490, 525, 581], "L": [42, 43, 47, 52, 68, 71, 72, 74, 76, 81, 85, 96, 104, 113, 157, 205, 210, 214, 233, 236, 254, 463, 468, 478, 481, 495, 579], "A": [45, 45, 56, 56, 58, 68, 72, 76, 76, 76, 76, 84, 109, 109, 149, 201, 201, 221, 228, 240, 240, 463, 463, 481, 481, 509, 582]}, "dispersion_cm-1": {"(ζ, 0, 0)": {"ζ = 0": [0, 0, 0, 57, 66, 67, 67, 73, 77, 77, 79, 104, 136, 137, 154, 162, 198, 233, 233, 236, 244, 463, 469, 477, 477, 532, 581], "ζ = 1/4*": [22, 24, 44, 55, 59, 61, 66, 74, 79, 82, 83, 98, 135, 139, 159, 159, 200, 231, 232, 242, 244, 455, 469, 477, 484, 529, 581], "ζ = 1/2": [37, 41, 48, 51, 52, 63, 73, 76, 84, 84, 84, 87, 134, 141, 157, 163, 203, 228, 232, 243, 247, 449, 470, 476, 490, 525, 581]}, "(ζ, ζ, 0)": {"ζ = 0": [0, 0, 0, 57, 66, 67, 67, 73, 77, 77, 79, 104, 136, 137, 154, 162, 198, 233, 233, 236, 244, 463, 469, 477, 477, 532, 581], "ζ = 1/3*": [42, 45, 45, 51, 56, 56, 78, 78, 83, 83, 84, 85, 138, 138, 157, 165, 212, 212, 243, 243, 243, 447, 472, 472, 509, 509, 581], "ζ = 1/2": [37, 41, 48, 51, 52, 63, 73, 76, 84, 84, 84, 87, 134, 141, 157, 163, 203, 228, 232, 243, 247, 449, 470, 476, 490, 525, 581]}, "(0, 0, ζ)": {"ζ = 0": [0, 0, 0, 57, 67, 67, 73, 77, 77, 79, 79, 84, 136, 136, 154, 198, 198, 206, 233, 233, 244, 469, 469, 477, 477, 523, 581], "ζ = 1/4": [27, 27, 39, 58, 64, 64, 74, 74, 78, 78, 78, 82, 125, 125, 152, 200, 200, 210, 237, 237, 239, 466, 466, 479, 479, 516, 581], "ζ = 1/2": [45, 45, 56, 56, 58, 68, 72, 76, 76, 76, 76, 84, 109, 109, 149, 201, 201, 221, 228, 240, 240, 463, 463, 481, 481, 509, 582]}}, "density_of_states": {"bin_width_cm-1": 40, "percent_of_modes": [4, 30, 13, 8, 4, 13, 6, 0, 0, 0, 0, 11, 6, 1, 4]}, "mean_frequency_cm-1": 204, "mean_frequency_by_element_cm-1": {"Cs": 62, "Hf": 153, "F": 259}, "debye_temperature_of_the_mean_frequency_K": 390, "widest_gap_cm-1": 193, "branch_groups": [{"branches": 14, "range_cm-1": [0, 141], "kinetic_energy_percent": {"F": 44, "Cs": 43, "Hf": 14}}, {"branches": 7, "range_cm-1": [149, 254], "kinetic_energy_percent": {"F": 91}}, {"branches": 5, "range_cm-1": [447, 532], "kinetic_energy_percent": {"F": 90}}, {"branches": 1, "range_cm-1": [579, 582], "kinetic_energy_percent": {"F": 100}}], "zero_point_energy_meV_per_atom": 37.8, "vibrational_free_energy_meV_per_atom": {"50 K": 37, "100 K": 31, "200 K": 8, "298 K": -24, "600 K": -165, "1000 K": -409}, "vibrational_entropy_J_per_K_mol_atoms": {"50 K": 6.6, "100 K": 15.2, "200 K": 27.4, "298 K": 35.9, "600 K": 52.2, "1000 K": 64.7}, "isochoric_heat_capacity_J_per_K_mol_atoms": {"50 K": 9.6, "100 K": 15.1, "200 K": 20.0, "298 K": 22.2, "600 K": 24.2, "1000 K": 24.6}, "isochoric_specific_heat_at_298_K_J_per_g_K": 0.358, "mean_on_site_force_constant_N_per_m": {"Cs": 34, "Hf": 499, "F": 108}, "rms_displacement_along_one_axis_at_298_K_Å": {"Cs": 0.144, "Hf": 0.118, "F": 0.17}, "rms_displacement_along_one_axis_at_0_K_Å": {"Cs": 0.048, "Hf": 0.037, "F": 0.076}, "rms_displacement_by_axis_at_298_K_Å": {"Cs": {"c": 0.152, "perpendicular to c": 0.14}, "Hf": {"c": 0.127, "perpendicular to c": 0.114}, "F": {"c": 0.176, "perpendicular to c": 0.168}}}, "ground_state": {"method": "r²SCAN", "program": "dft", "energy_above_hull_meV_per_atom": 0, "magnetic_order": "none"}, "notes_on_the_results": {"notes": ["The optical frequencies at Γ are without the shift of the longitudinal modes, which takes none above the highest.", "The zone's boundary is listed only where a wave doubles the cell. The softest mode there has 43% of its kinetic energy on Hf, 33% on Cs and 23% on F, and moves the atoms mostly perpendicular to c.", "The remaining notes are on the crystal's structure and ground state.", "Learned potentials relaxed some other structures of this formula and put them higher, and DFT didn't calculate them, so one may still be lower."]}, "run_times": {"this_property": ["r²SCAN single point, 9 runs (9 atoms, 96 k-points): 14 to 27 s each on 4 vCPUs (AMD EPYC), summing to 3.2 min.", "r²SCAN single point, 34 runs: from 10 s (18 atoms, 48 k-points) to 31 s (36 atoms, 24 k-points) on 16 vCPUs (AMD EPYC), summing to 9.7 min.", "r²SCAN DFPT permittivity and Born charges with their ground state (9 atoms, 60 k-points, further k-points of its own for the field's response): 18 s on 4 vCPUs (AMD EPYC).", "phonopy, phonon spectrum and thermal properties from given force constants (9 atoms): 2 s on 4 vCPUs (Intel Xeon).", "phonopy, phonon density of states from given force constants (9 atoms): 2 s on 4 vCPUs (Intel Xeon).", "phonopy, phonon dispersion from given force constants (9 atoms): 1 s on 4 vCPUs (Intel Xeon).", "Together these used 2.8 vCPU-hours."]}}